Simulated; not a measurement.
{"material": "amorphous Si₀.₇Ta₀.₃O₂.₁₅ on Ge", "family": "amorphous insulators on silicon, germanium and other cubic channels", "design": {"channel": "Ge", "host": "Si", "guest": "Ta", "share": 0.3, "nitrogen": 0}, "what": "one periodic stack of amorphous Si₀.₇Ta₀.₃O₂.₁₅ and Ge(001), with two interfaces", "formula": "Ta12Ge88O102Si28", "method": "A stack is periodic, with two abrupt interfaces on Ge(001), and has no native oxide, interlayer, hydrogen or fixed charge. The insulator has just enough extra anions to take the electrons of the faces' cut bonds. The insulator was melted and quenched between the faces by the learned potential PET-MAD, with every mass set to 25 u, under restraints that keep the channel whole, its back bonds free of anions, the anions apart and the film unpolarised. Then r²SCAN relaxed it for up to about eight steps at one k-point, with the channel's inner planes held, and lined up the two sides by the potentials at their atoms. The insulator's edges are medians over 6 cells of the glass alone, which PET-MAD quenched and r²SCAN relaxed. They are from PBE0 with 1/ε∞ of exact exchange, in one snapshot of PET-MAD's zero-point and 300 K vibrations. The channel's edges are HSE06's at r²SCAN's lattice, with the valence edge raised as spin–orbit coupling raises r²SCAN's. The code is our DFT code, but for the channel's lattice and spin–orbit shift and the glass's ε∞, which are VASP's.", "check_against_measurements": {"summary": "This method failed its check, against internal photoemission from one group on 12 channels and photoemission from seven groups on silicon. Between channels, a change in the insulator's conduction edge over the channel's valence edge was 0.68 eV off (root mean square), where 0.5 was allowed and predicting no change gives 0.70. A change of insulator was 0.69 eV off for electrons, against 0.64, and 0.87 for holes, against 0.92. Without silica, both were about twice as far off as predicting no change. Against internal photoemission, the conduction edges of insulators other than silica lay 0.5 eV too low on silicon, on average, and 0.5 eV too high on germanium. Barriers for holes were 0.7 eV too high on average, and Al₂O₃'s and HfO₂'s on silicon 0.9 to 2.3 eV too high. Nine of the alloy channels weren't compared, SiGe among them. The channel's gap, which the barrier for electrons subtracts, is unchecked, as are the density, the permittivity and the bonds.", "properties": {}}, "caveats": ["The potential feels no long-range field, and it sets where the ions near the interface end up, and so the interface's dipole. Melting eight pairs again in r²SCAN moved their mean barriers by up to 0.7 eV, and the standard errors leave that out.", "A stack has a gap if r²SCAN gives it over 0.3 eV at its one k-point. The others are averaged in, and the mean is unsound if they are the majority.", "By our own rule, a cell is partly crystallised if its cations' strongest Bragg peak is over half a perfect crystal's. Glassy ones have 0.15 to 0.4 of it, and some lie between.", "The hybrid's gaps of these glasses can miss those of real films by about 2 eV either way. Silica's is 9.9 eV against a measured 8.9 (Afanas'ev and Stesmans, 2000)."], "this_stack": {"electron_barrier_ev": 2.637, "hole_barrier_ev": 4.779, "r2scan_gap_at_one_k_point_ev": 0.835}, "mean_of_all_stacks": {"electron_barrier_ev": 2.737, "hole_barrier_ev": 4.68, "percent_with_a_gap": 90.0}, "partly_crystallised": false, "strongest_bragg_peak_of_the_cations": 0.212, "mean_atom_of_the_channel_faces": {"bonds_to_insulator_anions": 2.062, "bonds_to_insulator_cations": 0.0, "bonds_along_the_face": 0.0, "share_with_under_four_bonds": 0.0}, "largest_force_left_ev_angstrom": 0.077, "quench_ps": 13.8, "structure_from_learned_potential": {"lattice_angstrom": [[11.361, 0.0, 0.0], [0.0, 11.361, 0.0], [0.0, 0.0, 32.932]], "sites_fractional": [["Ge", 0.9872, 0.0023, 0.435], ["Ge", 0.2878, 0.2772, 0.4311], ["Ge", 0.9909, 0.489, 0.4186], ["Ge", 0.268, 0.7926, 0.4259], ["Ge", 0.4967, 0.9786, 0.4296], ["Ge", 0.7754, 0.2922, 0.4305], ["Ge", 0.4512, 0.5128, 0.4445], ["Ge", 0.7924, 0.7794, 0.4297], ["Ge", 0.1396, 0.3719, 0.3855], ["Ge", 0.3888, 0.1287, 0.3895], ["Ge", 0.1219, 0.8978, 0.3874], ["Ge", 0.3739, 0.6354, 0.3885], ["Ge", 0.6165, 0.404, 0.3944], ["Ge", 0.8735, 0.1348, 0.3904], ["Ge", 0.638, 0.8747, 0.3878], ["Ge", 0.8813, 0.6376, 0.3829], ["Ge", 0.0041, 0.2485, 0.3455], ["Ge", 0.2569, 0.0105, 0.3455], ["Ge", 0.0103, 0.7603, 0.3439], ["Ge", 0.2554, 0.5057, 0.3445], ["Ge", 0.5121, 0.2605, 0.3477], ["Ge", 0.7547, 0.0067, 0.3457], ["Ge", 0.5074, 0.7518, 0.3458], ["Ge", 0.7498, 0.5037, 0.3456], ["Ge", 0.125, 0.125, 0.3019], ["Ge", 0.375, 0.375, 0.3019], ["Ge", 0.125, 0.625, 0.3019], ["Ge", 0.375, 0.875, 0.3019], ["Ge", 0.625, 0.125, 0.3019], ["Ge", 0.875, 0.375, 0.3019], ["Ge", 0.625, 0.625, 0.3019], ["Ge", 0.875, 0.875, 0.3019], ["Ge", 0.0, 0.0, 0.2587], ["Ge", 0.25, 0.25, 0.2587], ["Ge", 0.0, 0.5, 0.2587], ["Ge", 0.25, 0.75, 0.2587], ["Ge", 0.5, 0.0, 0.2587], ["Ge", 0.75, 0.25, 0.2587], ["Ge", 0.5, 0.5, 0.2587], ["Ge", 0.75, 0.75, 0.2587], ["Ge", 0.125, 0.375, 0.2156], ["Ge", 0.375, 0.125, 0.2156], ["Ge", 0.125, 0.875, 0.2156], ["Ge", 0.375, 0.625, 0.2156], ["Ge", 0.625, 0.375, 0.2156], ["Ge", 0.875, 0.125, 0.2156], ["Ge", 0.625, 0.875, 0.2156], ["Ge", 0.875, 0.625, 0.2156], ["Ge", 0.0, 0.25, 0.1725], ["Ge", 0.25, 0.0, 0.1725], ["Ge", 0.0, 0.75, 0.1725], ["Ge", 0.25, 0.5, 0.1725], ["Ge", 0.5, 0.25, 0.1725], ["Ge", 0.75, 0.0, 0.1725], ["Ge", 0.5, 0.75, 0.1725], ["Ge", 0.75, 0.5, 0.1725], ["Ge", 0.125, 0.125, 0.1294], ["Ge", 0.375, 0.375, 0.1294], ["Ge", 0.125, 0.625, 0.1294], ["Ge", 0.375, 0.875, 0.1294], ["Ge", 0.625, 0.125, 0.1294], ["Ge", 0.875, 0.375, 0.1294], ["Ge", 0.625, 0.625, 0.1294], ["Ge", 0.875, 0.875, 0.1294], ["Ge", 0.994, 0.0038, 0.0874], ["Ge", 0.2432, 0.2577, 0.0868], ["Ge", 0.0074, 0.496, 0.0855], ["Ge", 0.2497, 0.7484, 0.0874], ["Ge", 0.4952, 0.0074, 0.088], ["Ge", 0.7502, 0.2453, 0.0815], ["Ge", 0.4967, 0.5025, 0.0853], ["Ge", 0.7472, 0.7571, 0.0846], ["Ge", 0.1226, 0.3688, 0.037], ["Ge", 0.3724, 0.1351, 0.0474], ["Ge", 0.1297, 0.8847, 0.05], ["Ge", 0.3581, 0.6171, 0.0421], ["Ge", 0.6191, 0.3785, 0.0414], ["Ge", 0.8717, 0.1044, 0.0362], ["Ge", 0.612, 0.8903, 0.0427], ["Ge", 0.8893, 0.6332, 0.0469], ["Ge", 0.037, 0.1936, 0.9984], ["Ge", 0.2516, 0.0064, 0.0065], ["Ge", 0.0227, 0.7606, 0.0047], ["Ge", 0.2655, 0.4778, 0.9918], ["Ge", 0.4692, 0.2697, 0.0008], ["Ge", 0.731, 0.9867, 0.9873], ["Ge", 0.4921, 0.747, 0.0045], ["Ge", 0.7748, 0.4934, 0.0084], ["O", 0.5391, 0.5322, 0.6556], ["O", 0.3589, 0.9158, 0.7706], ["O", 0.808, 0.4037, 0.5372], ["O", 0.7068, 0.0989, 0.9498], ["O", 0.4167, 0.3592, 0.4436], ["O", 0.4913, 0.777, 0.9479], ["O", 0.4927, 0.7048, 0.7639], ["O", 0.7215, 0.8511, 0.9595], ["O", 0.627, 0.5561, 0.9092], ["O", 0.4064, 0.1819, 0.662], ["O", 0.8452, 0.3681, 0.9887], ["Ta", 0.1283, 0.1784, 0.5176], ["Ta", 0.662, 0.9446, 0.6793], ["O", 0.0682, 0.4075, 0.8975], ["O", 0.8021, 0.8972, 0.7064], ["Ta", 0.374, 0.5531, 0.6631], ["O", 0.1918, 0.8196, 0.7275], ["Si", 0.8911, 0.3197, 0.7497], ["O", 0.6515, 0.8625, 0.7695], ["O", 0.0573, 0.0711, 0.4764], ["O", 0.5712, 0.1073, 0.885], ["O", 0.7826, 0.0018, 0.8177], ["O", 0.3173, 0.5361, 0.4795], ["O", 0.3444, 0.0418, 0.6022], ["O", 0.951, 0.8623, 0.7664], ["Ta", 0.6836, 0.6889, 0.9426], ["O", 0.1472, 0.5178, 0.8332], ["Si", 0.7424, 0.2204, 0.6783], ["O", 0.888, 0.4633, 0.7407], ["O", 0.02, 0.0985, 0.8249], ["O", 0.5054, 0.9738, 0.656], ["O", 0.6614, 0.3372, 0.6712], ["Si", 0.0732, 0.4068, 0.8496], ["Si", 0.5025, 0.0026, 0.8611], ["O", 0.7954, 0.2964, 0.7858], ["O", 0.2113, 0.8606, 0.6482], ["O", 0.5989, 0.9028, 0.8461], ["O", 0.3897, 0.1284, 0.743], ["O", 0.3363, 0.9329, 0.9688], ["O", 0.6489, 0.9776, 0.5504], ["O", 0.9677, 0.839, 0.9616], ["Si", 0.9422, 0.7812, 0.807], ["O", 0.5981, 0.7962, 0.6987], ["O", 0.0132, 0.8916, 0.6879], ["O", 0.7938, 0.1715, 0.5534], ["O", 0.2493, 0.683, 0.7918], ["O", 0.3725, 0.4682, 0.7157], ["O", 0.551, 0.5678, 0.4806], ["O", 0.3443, 0.4251, 0.6181], ["Si", 0.823, 0.5799, 0.721], ["O", 0.1791, 0.2725, 0.5654], ["Si", 0.6907, 0.432, 0.897], ["Si", 0.6374, 0.6645, 0.5018], ["O", 0.2012, 0.7608, 0.4753], ["O", 0.9386, 0.4105, 0.8315], ["O", 0.2131, 0.1084, 0.7879], ["Si", 0.1365, 0.5944, 0.7927], ["O", 0.7142, 0.6378, 0.7472], ["O", 0.2046, 0.0435, 0.5397], ["Si", 0.2318, 0.443, 0.7197], ["O", 0.1259, 0.582, 0.546], ["O", 0.8286, 0.4395, 0.9081], ["Si", 0.1538, 0.9002, 0.6903], ["Ta", 0.886, 0.0699, 0.8542], ["O", 0.2, 0.4796, 0.6728], ["O", 0.5677, 0.7852, 0.5125], ["O", 0.6977, 0.4099, 0.8477], ["Si", 0.4521, 0.0821, 0.6307], ["Si", 0.1868, 0.6696, 0.9372], ["O", 0.0613, 0.552, 0.4623], ["O", 0.7989, 0.5943, 0.9648], ["O", 0.8006, 0.7734, 0.8189], ["O", 0.2758, 0.7649, 0.9162], ["O", 0.3825, 0.8812, 0.4449], ["Si", 0.8374, 0.2721, 0.5218], ["Si", 0.604, 0.1758, 0.9272], ["O", 0.42, 0.9518, 0.5343], ["Si", 0.8139, 0.3417, 0.8321], ["O", 0.9015, 0.5893, 0.5741], ["O", 0.2553, 0.5454, 0.9429], ["Si", 0.0386, 0.5843, 0.5864], ["O", 0.85, 0.2537, 0.7086], ["O", 0.7679, 0.5425, 0.6777], ["Ta", 0.3355, 0.7591, 0.7512], ["Si", 0.7797, 0.5166, 0.5656], ["O", 0.3774, 0.3764, 0.9781], ["Si", 0.705, 0.8798, 0.8139], ["O", 0.9038, 0.9791, 0.9001], ["O", 0.1963, 0.0359, 0.6984], ["O", 0.6357, 0.3131, 0.9176], ["O", 0.0142, 0.2536, 0.7648], ["O", 0.3586, 0.6885, 0.6988], ["O", 0.746, 0.6958, 0.4716], ["Si", 0.6688, 0.4701, 0.6528], ["O", 0.6912, 0.6055, 0.5423], ["O", 0.5701, 0.9997, 0.4763], ["Ta", 0.1807, 0.6084, 0.4938], ["O", 0.8125, 0.7276, 0.9006], ["O", 0.0669, 0.6835, 0.9098], ["O", 0.7853, 0.1781, 0.6336], ["O", 0.4154, 0.9335, 0.8919], ["Si", 0.3053, 0.9662, 0.5626], ["O", 0.1489, 0.0954, 0.9805], ["O", 0.064, 0.4597, 0.608], ["O", 0.4282, 0.0631, 0.824], ["O", 0.7152, 0.4706, 0.6062], ["O", 0.9145, 0.6886, 0.7136], ["O", 0.0094, 0.6601, 0.7952], ["Ta", 0.9585, 0.4026, 0.9429], ["Si", 0.9214, 0.8315, 0.719], ["Ta", 0.9508, 0.8055, 0.905], ["O", 0.6091, 0.6462, 0.9938], ["O", 0.9797, 0.257, 0.519], ["O", 0.6712, 0.1059, 0.6966], ["O", 0.1524, 0.5148, 0.7521], ["O", 0.0376, 0.5014, 0.976], ["O", 0.557, 0.1424, 0.603], ["O", 0.0856, 0.7019, 0.6088], ["Si", 0.6167, 0.7429, 0.7442], ["O", 0.2204, 0.3031, 0.7294], ["Si", 0.1015, 0.1925, 0.7989], ["O", 0.1401, 0.292, 0.8308], ["Ta", 0.2826, 0.1742, 0.6999], ["O", 0.8298, 0.2222, 0.8615], ["O", 0.3122, 0.6601, 0.6217], ["Si", 0.5524, 0.9267, 0.5189], ["Ta", 0.7074, 0.0848, 0.5916], ["Ta", 0.1964, 0.3581, 0.6158], ["O", 0.1587, 0.7101, 0.9837], ["O", 0.1842, 0.2392, 0.6535], ["Si", 0.3775, 0.8546, 0.9304], ["O", 0.0007, 0.2416, 0.9493], ["O", 0.9986, 0.8387, 0.8477], ["O", 0.7294, 0.9488, 0.6273], ["O", 0.8922, 0.3921, 0.4419], ["Si", 0.2165, 0.7618, 0.6133], ["O", 0.4932, 0.1777, 0.958], ["O", 0.8939, 0.8829, 0.4511], ["O", 0.2532, 0.8361, 0.5727], ["O", 0.2257, 0.2519, 0.4804], ["Si", 0.3479, 0.0544, 0.7829], ["O", 0.7634, 0.2397, 0.4809]]}, "structure_after_r2scan": {"lattice_angstrom": [[11.361, 0.0, 0.0], [0.0, 11.361, 0.0], [0.0, 0.0, 32.932]], "sites_fractional": [["Ge", 0.9721, 0.9951, 0.4321], ["Ge", 0.2759, 0.2734, 0.4306], ["Ge", 0.9837, 0.4841, 0.4182], ["Ge", 0.2546, 0.7913, 0.4253], ["Ge", 0.4851, 0.9755, 0.4289], ["Ge", 0.766, 0.2938, 0.4288], ["Ge", 0.4337, 0.5095, 0.4464], ["Ge", 0.7817, 0.7722, 0.429], ["Ge", 0.1314, 0.3692, 0.3849], ["Ge", 0.3829, 0.1288, 0.3895], ["Ge", 0.1135, 0.8967, 0.386], ["Ge", 0.3627, 0.632, 0.39], ["Ge", 0.607, 0.4065, 0.3939], ["Ge", 0.8633, 0.1347, 0.3896], ["Ge", 0.6293, 0.8725, 0.3881], ["Ge", 0.8758, 0.6339, 0.3829], ["Ge", 0.999, 0.2441, 0.3446], ["Ge", 0.2541, 0.008, 0.3449], ["Ge", 0.0058, 0.756, 0.3432], ["Ge", 0.251, 0.5016, 0.3441], ["Ge", 0.5102, 0.2593, 0.3471], ["Ge", 0.7497, 0.0021, 0.3449], ["Ge", 0.5011, 0.7468, 0.346], ["Ge", 0.7457, 0.4988, 0.3449], ["Ge", 0.125, 0.125, 0.3019], ["Ge", 0.375, 0.375, 0.3019], ["Ge", 0.125, 0.625, 0.3019], ["Ge", 0.375, 0.875, 0.3019], ["Ge", 0.625, 0.125, 0.3019], ["Ge", 0.875, 0.375, 0.3019], ["Ge", 0.625, 0.625, 0.3019], ["Ge", 0.875, 0.875, 0.3019], ["Ge", 0.0, 0.0, 0.2587], ["Ge", 0.25, 0.25, 0.2587], ["Ge", 0.0, 0.5, 0.2587], ["Ge", 0.25, 0.75, 0.2587], ["Ge", 0.5, 0.0, 0.2587], ["Ge", 0.75, 0.25, 0.2587], ["Ge", 0.5, 0.5, 0.2587], ["Ge", 0.75, 0.75, 0.2587], ["Ge", 0.125, 0.375, 0.2156], ["Ge", 0.375, 0.125, 0.2156], ["Ge", 0.125, 0.875, 0.2156], ["Ge", 0.375, 0.625, 0.2156], ["Ge", 0.625, 0.375, 0.2156], ["Ge", 0.875, 0.125, 0.2156], ["Ge", 0.625, 0.875, 0.2156], ["Ge", 0.875, 0.625, 0.2156], ["Ge", 0.0, 0.25, 0.1725], ["Ge", 0.25, 0.0, 0.1725], ["Ge", 0.0, 0.75, 0.1725], ["Ge", 0.25, 0.5, 0.1725], ["Ge", 0.5, 0.25, 0.1725], ["Ge", 0.75, 0.0, 0.1725], ["Ge", 0.5, 0.75, 0.1725], ["Ge", 0.75, 0.5, 0.1725], ["Ge", 0.125, 0.125, 0.1294], ["Ge", 0.375, 0.375, 0.1294], ["Ge", 0.125, 0.625, 0.1294], ["Ge", 0.375, 0.875, 0.1294], ["Ge", 0.625, 0.125, 0.1294], ["Ge", 0.875, 0.375, 0.1294], ["Ge", 0.625, 0.625, 0.1294], ["Ge", 0.875, 0.875, 0.1294], ["Ge", 0.9917, 0.0048, 0.0875], ["Ge", 0.2455, 0.2552, 0.0872], ["Ge", 0.0066, 0.4955, 0.0859], ["Ge", 0.249, 0.7475, 0.0875], ["Ge", 0.4979, 0.0048, 0.088], ["Ge", 0.7482, 0.2449, 0.0816], ["Ge", 0.4959, 0.5018, 0.0847], ["Ge", 0.7476, 0.7554, 0.0849], ["Ge", 0.1226, 0.3663, 0.0385], ["Ge", 0.373, 0.1301, 0.0475], ["Ge", 0.1241, 0.8807, 0.0505], ["Ge", 0.3548, 0.6159, 0.0413], ["Ge", 0.6159, 0.3749, 0.04], ["Ge", 0.8675, 0.104, 0.0355], ["Ge", 0.6121, 0.8843, 0.0422], ["Ge", 0.885, 0.6291, 0.0464], ["Ge", 0.0356, 0.1936, 0.0007], ["Ge", 0.247, 0.003, 0.0086], ["Ge", 0.0172, 0.755, 0.0056], ["Ge", 0.2597, 0.475, 0.9925], ["Ge", 0.4646, 0.2648, 0.0001], ["Ge", 0.725, 0.9772, 0.9858], ["Ge", 0.4927, 0.7408, 0.005], ["Ge", 0.7725, 0.4887, 0.0082], ["O", 0.5164, 0.5148, 0.6559], ["O", 0.3451, 0.8996, 0.7691], ["O", 0.7944, 0.3884, 0.5383], ["O", 0.6958, 0.0888, 0.9486], ["O", 0.4012, 0.3563, 0.4457], ["O", 0.4843, 0.7725, 0.9488], ["O", 0.4735, 0.6859, 0.763], ["O", 0.7124, 0.8426, 0.9573], ["O", 0.6233, 0.5455, 0.907], ["O", 0.3839, 0.162, 0.6597], ["O", 0.8414, 0.3631, 0.9883], ["Ta", 0.112, 0.162, 0.5152], ["Ta", 0.6401, 0.9266, 0.6773], ["O", 0.0592, 0.3851, 0.895], ["O", 0.7798, 0.8737, 0.7033], ["Ta", 0.3509, 0.5373, 0.6625], ["O", 0.1712, 0.8055, 0.7283], ["Si", 0.8724, 0.3008, 0.7468], ["O", 0.6317, 0.8453, 0.7685], ["O", 0.0417, 0.0594, 0.4747], ["O", 0.5596, 0.0989, 0.8832], ["O", 0.7641, 0.9809, 0.8181], ["O", 0.3111, 0.5398, 0.4845], ["O", 0.3219, 0.0196, 0.6005], ["O", 0.9245, 0.8429, 0.7641], ["Ta", 0.6778, 0.678, 0.9411], ["O", 0.131, 0.4997, 0.8316], ["Si", 0.7204, 0.2026, 0.6759], ["O", 0.8662, 0.4448, 0.7388], ["O", 0.006, 0.0793, 0.8187], ["O", 0.4829, 0.9544, 0.6543], ["O", 0.6374, 0.3185, 0.6698], ["Si", 0.0601, 0.3857, 0.8472], ["Si", 0.4878, 0.9937, 0.8604], ["O", 0.7803, 0.2747, 0.7837], ["O", 0.1938, 0.8438, 0.6488], ["O", 0.5776, 0.8879, 0.8453], ["O", 0.3773, 0.1109, 0.7403], ["O", 0.3304, 0.9251, 0.9714], ["O", 0.6258, 0.9546, 0.5503], ["O", 0.9548, 0.8279, 0.9625], ["Si", 0.9174, 0.7679, 0.806], ["O", 0.5742, 0.7791, 0.6976], ["O", 0.9934, 0.8729, 0.6869], ["O", 0.7672, 0.1563, 0.5506], ["O", 0.2312, 0.6654, 0.7905], ["O", 0.3506, 0.4605, 0.7168], ["O", 0.549, 0.5491, 0.4792], ["O", 0.3256, 0.4071, 0.6181], ["Si", 0.8018, 0.561, 0.7189], ["O", 0.1661, 0.2533, 0.5651], ["Si", 0.6849, 0.4194, 0.8954], ["Si", 0.6294, 0.651, 0.4997], ["O", 0.1858, 0.7602, 0.4744], ["O", 0.9255, 0.3882, 0.8292], ["O", 0.1999, 0.0922, 0.7842], ["Si", 0.1168, 0.5794, 0.792], ["O", 0.6946, 0.6213, 0.7452], ["O", 0.188, 0.026, 0.5371], ["Si", 0.2113, 0.4283, 0.7197], ["O", 0.1002, 0.5821, 0.5455], ["O", 0.8221, 0.4268, 0.9066], ["Si", 0.1336, 0.8837, 0.6904], ["Ta", 0.8807, 0.043, 0.8514], ["O", 0.1808, 0.4644, 0.6727], ["O", 0.5529, 0.7692, 0.5077], ["O", 0.6898, 0.3895, 0.8466], ["Si", 0.4298, 0.0616, 0.6284], ["Si", 0.1801, 0.6646, 0.9372], ["O", 0.0619, 0.5437, 0.461], ["O", 0.794, 0.5872, 0.9633], ["O", 0.7766, 0.7524, 0.8179], ["O", 0.2706, 0.76, 0.9172], ["O", 0.3713, 0.8773, 0.4436], ["Si", 0.8204, 0.258, 0.5208], ["Si", 0.5936, 0.1662, 0.9258], ["O", 0.3989, 0.9202, 0.5342], ["Si", 0.8023, 0.3167, 0.8302], ["O", 0.8795, 0.5726, 0.5785], ["O", 0.2494, 0.5409, 0.9431], ["Si", 0.019, 0.5708, 0.5866], ["O", 0.8292, 0.2358, 0.7058], ["O", 0.7452, 0.5229, 0.676], ["Ta", 0.3174, 0.7427, 0.75], ["Si", 0.7603, 0.5014, 0.5656], ["O", 0.3697, 0.3712, 0.9793], ["Si", 0.6837, 0.862, 0.8132], ["O", 0.9077, 0.9753, 0.9018], ["O", 0.1744, 0.0201, 0.6983], ["O", 0.6288, 0.3029, 0.9172], ["O", 0.9983, 0.2373, 0.7603], ["O", 0.3374, 0.677, 0.6972], ["O", 0.7404, 0.6857, 0.4712], ["Si", 0.6447, 0.4516, 0.6514], ["O", 0.6804, 0.595, 0.5412], ["O", 0.5491, 0.9927, 0.4777], ["Ta", 0.1696, 0.6091, 0.4948], ["O", 0.8071, 0.7207, 0.8996], ["O", 0.0637, 0.6843, 0.908], ["O", 0.7623, 0.1623, 0.6311], ["O", 0.4037, 0.9326, 0.8939], ["Si", 0.2831, 0.9451, 0.5606], ["O", 0.1467, 0.0945, 0.983], ["O", 0.0507, 0.4442, 0.6058], ["O", 0.4117, 0.0492, 0.8226], ["O", 0.6868, 0.4546, 0.6045], ["O", 0.896, 0.6675, 0.7117], ["O", 0.9925, 0.6492, 0.7976], ["Ta", 0.953, 0.3931, 0.9417], ["Si", 0.8996, 0.8107, 0.7167], ["Ta", 0.943, 0.8016, 0.9058], ["O", 0.6044, 0.6366, 0.9924], ["O", 0.9624, 0.2377, 0.5206], ["O", 0.6515, 0.0873, 0.6949], ["O", 0.1269, 0.499, 0.7511], ["O", 0.0303, 0.5007, 0.9712], ["O", 0.5339, 0.1232, 0.6009], ["O", 0.0628, 0.6847, 0.6121], ["Si", 0.5962, 0.7259, 0.7428], ["O", 0.2072, 0.2879, 0.7294], ["Si", 0.0869, 0.1759, 0.7942], ["O", 0.1267, 0.2733, 0.8267], ["Ta", 0.2634, 0.1572, 0.6986], ["O", 0.8224, 0.1962, 0.8583], ["O", 0.29, 0.6434, 0.6209], ["Si", 0.5316, 0.9078, 0.5171], ["Ta", 0.6848, 0.0673, 0.589], ["Ta", 0.1788, 0.3391, 0.6142], ["O", 0.1512, 0.706, 0.9834], ["O", 0.1626, 0.2243, 0.6538], ["Si", 0.3706, 0.8503, 0.9321], ["O", 0.9971, 0.2345, 0.9512], ["O", 0.9666, 0.8428, 0.8449], ["O", 0.7088, 0.9343, 0.626], ["O", 0.885, 0.3894, 0.4428], ["Si", 0.1934, 0.7455, 0.6137], ["O", 0.4839, 0.1713, 0.9571], ["O", 0.8814, 0.8774, 0.4503], ["O", 0.2235, 0.8188, 0.5723], ["O", 0.2089, 0.24, 0.4791], ["Si", 0.3352, 0.0387, 0.7805], ["O", 0.7518, 0.2344, 0.4786]]}, "definitions": "The barrier for holes is the channel's valence edge less the insulator's, and that for electrons is the insulator's conduction edge less the channel's. By our own rule, the glass's valence edge passes over one filled level for every 20 anions, which in oxides usually puts it 0.2 to 0.7 eV under the highest, and with nitrogen can put it further. Its conduction edge passes over up to as many empty levels that are spread over fewer than ten atoms.", "run_times": ["r²SCAN and HSE06 on the channel's crystal in our DFT code (8 atoms): 44 s on 16 vCPUs (Intel Xeon).", "melt, quench and vibrations of the glass with PET-MAD, 6 runs (107 atoms): 2,480 to 3,565 s each on 4 vCPUs (AMD EPYC).", "r²SCAN relaxation of the glass in our DFT code, 6 runs (107 atoms): 156 to 542 s each on 16 vCPUs (Intel Xeon).", "levels of the glass in our DFT code, once with HSE06 and twice with dielectric-dependent PBE0, 6 runs (107 atoms): 221 to 719 s each on 16 vCPUs (AMD EPYC, Intel Xeon).", "melt and quench of the insulator on the channel with PET-MAD, 10 runs (230 atoms): 543 to 1,361 s each on 16 vCPUs (AMD EPYC, Intel Xeon).", "r²SCAN relaxation of the stack in our DFT code, 10 runs (230 atoms): 227 to 600 s each on 16 vCPUs (AMD EPYC, Intel Xeon)."]}